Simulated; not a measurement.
{"series": "H replaced by X (5.2 per nm², or 2/3 for each (1×1) cell of the unreconstructed face), on Si(111), with one H on each top Si atom", "what_changes": "the halogen X", "about": "These values are gathered from the members' own records, and the series may have further members that aren't given here. A pair of members is compared in the methods that have both. The methods disagree on it if two put it in opposite orders, each by more than any stated margin, and it's otherwise too close to tell if one is within that margin. Signs are counted likewise. A percentage is null where the mean size is within the margin. Agreement between methods doesn't show that they're right.", "quantities": [{"quantity": "the mean energy of H(surface) + HX(g) → X(surface) + H₂(g), in eV", "methods_and_checks": ["r²SCAN+rVV10, on the lowest structures that a search on learned potentials and DFT's relaxations found. A mean or a change counts from the starting surface. RPBE, rev-vdW-DF2 and HSE06 are single points on the r²SCAN+rVV10 structures and lattice, and of those only rev-vdW-DF2 has dispersion. The cell keeps the untreated lattice, so a modified layer can be strained. Energies have no zero-point, thermal or spin–orbit terms, and none is a barrier. Against measurements, r²SCAN+rVV10 overbound atoms on metals by a mean 12% of their bonds (28% for halogens), where RPBE erred by 5%, and its shifts of levels were off by 38%. Both missed our marks. No binding energy was checked on a semiconductor."], "members": [{"member": "F", "note": "The added atoms lie on the surface, and break none of its back bonds.", "r²SCAN+rVV10": -1.0, "RPBE": -0.81, "rev-vdW-DF2": -0.95, "HSE06": -0.79}, {"member": "Cl", "note": "The added atoms lie on the surface, and break none of its back bonds.", "r²SCAN+rVV10": -0.84, "RPBE": -0.58, "rev-vdW-DF2": -0.84, "HSE06": -0.61}, {"member": "Br", "note": "The added atoms lie on the surface, and break none of its back bonds.", "r²SCAN+rVV10": -0.9, "RPBE": -0.57, "rev-vdW-DF2": -0.89, "HSE06": -0.64}, {"member": "I", "note": "The added atoms lie on the surface, and break none of its back bonds.", "r²SCAN+rVV10": -0.85, "RPBE": -0.42, "rev-vdW-DF2": -0.84, "HSE06": -0.55}], "agreement": {"margin": 0.03, "all methods": {"on_each_member's_sign": {"agree": 4, "disagree": 0}, "on_each_pair's_order": {"agree": 4, "disagree": 0, "too_close_to_tell": 2}}, "RPBE against r²SCAN+rVV10": {"on_each_member's_sign": {"agree": 4, "disagree": 0}, "on_each_pair's_order": {"agree": 4, "disagree": 0, "too_close_to_tell": 2}, "mean_difference": 0.302, "mean_absolute_difference_as_percent_of_the_mean_size": 33.7, "mean_absolute_difference_in_changes_between_members_as_percent_of_their_mean_size": 149.1}, "rev-vdW-DF2 against r²SCAN+rVV10": {"on_each_member's_sign": {"agree": 4, "disagree": 0}, "on_each_pair's_order": {"agree": 5, "disagree": 0, "too_close_to_tell": 1}, "mean_difference": 0.0175, "mean_absolute_difference_as_percent_of_the_mean_size": 1.9, "mean_absolute_difference_in_changes_between_members_as_percent_of_their_mean_size": 28.3}, "HSE06 against r²SCAN+rVV10": {"on_each_member's_sign": {"agree": 4, "disagree": 0}, "on_each_pair's_order": {"agree": 4, "disagree": 0, "too_close_to_tell": 2}, "mean_difference": 0.25, "mean_absolute_difference_as_percent_of_the_mean_size": 27.9, "mean_absolute_difference_in_changes_between_members_as_percent_of_their_mean_size": 56.6}}}, {"quantity": "the rise of the vacuum level over the slab's inside, in eV", "methods_and_checks": ["r²SCAN+rVV10, on the lowest structures that a search on learned potentials and DFT's relaxations found. A mean or a change counts from the starting surface. RPBE, rev-vdW-DF2 and HSE06 are single points on the r²SCAN+rVV10 structures and lattice, and of those only rev-vdW-DF2 has dispersion. The cell keeps the untreated lattice, so a modified layer can be strained. Energies have no zero-point, thermal or spin–orbit terms, and none is a barrier. Against measurements, r²SCAN+rVV10 overbound atoms on metals by a mean 12% of their bonds (28% for halogens), where RPBE erred by 5%, and its shifts of levels were off by 38%. Both missed our marks. No binding energy was checked on a semiconductor."], "members": [{"member": "F", "r²SCAN+rVV10": 1.25, "RPBE": 1.18, "rev-vdW-DF2": 1.21, "HSE06": 1.33}, {"member": "Cl", "r²SCAN+rVV10": 0.9, "RPBE": 0.85, "rev-vdW-DF2": 0.86, "HSE06": 0.97}, {"member": "Br", "r²SCAN+rVV10": 0.72, "RPBE": 0.63, "rev-vdW-DF2": 0.65, "HSE06": 0.78}, {"member": "I", "r²SCAN+rVV10": 0.41, "RPBE": 0.32, "rev-vdW-DF2": 0.35, "HSE06": 0.46}], "agreement": {"margin": 0.03, "all methods": {"on_each_member's_sign": {"agree": 4, "disagree": 0}, "on_each_pair's_order": {"agree": 6, "disagree": 0}}, "RPBE against r²SCAN+rVV10": {"on_each_member's_sign": {"agree": 4, "disagree": 0}, "on_each_pair's_order": {"agree": 6, "disagree": 0}, "mean_difference": -0.075, "mean_absolute_difference_as_percent_of_the_mean_size": 9.1, "mean_absolute_difference_in_changes_between_members_as_percent_of_their_mean_size": 5.2}, "rev-vdW-DF2 against r²SCAN+rVV10": {"on_each_member's_sign": {"agree": 4, "disagree": 0}, "on_each_pair's_order": {"agree": 6, "disagree": 0}, "mean_difference": -0.0525, "mean_absolute_difference_as_percent_of_the_mean_size": 6.4, "mean_absolute_difference_in_changes_between_members_as_percent_of_their_mean_size": 4.1}, "HSE06 against r²SCAN+rVV10": {"on_each_member's_sign": {"agree": 4, "disagree": 0}, "on_each_pair's_order": {"agree": 6, "disagree": 0}, "mean_difference": 0.065, "mean_absolute_difference_as_percent_of_the_mean_size": 7.9, "mean_absolute_difference_in_changes_between_members_as_percent_of_their_mean_size": 3.7}}}, {"quantity": "the energy to take off SiX(g), in eV", "methods_and_checks": ["r²SCAN+rVV10. Each value is one local removal from the lowest structure that a search found, with ligands from within 5 Å. What stays behind was only relaxed, so a value is an upper bound, and can jump by several eV between members with the atom that was within reach and how well its hole heals. All the methods share those structures, so their agreement doesn't make such a jump a trend in etching. None has been checked against a measurement. RPBE, rev-vdW-DF2 and HSE06 are single points on the r²SCAN+rVV10 structures and lattice, and of those only rev-vdW-DF2 has dispersion. The cell keeps the untreated lattice, so a modified layer can be strained. Energies have no zero-point, thermal or spin–orbit terms, and none is a barrier."], "members": [{"member": "F", "note": "Bonds cut: 3 Si–Si. It had 1 of its 1 ligand already. Its own record lists a doubt.", "r²SCAN+rVV10": 6.2, "RPBE": 5.1, "rev-vdW-DF2": 5.55, "HSE06": 6.14}, {"member": "Cl", "note": "Bonds cut: 3 Si–Si. It had 1 of its 1 ligand already. Its own record lists a doubt.", "r²SCAN+rVV10": 6.33, "RPBE": 5.03, "rev-vdW-DF2": 5.73, "HSE06": 6.16}, {"member": "Br", "note": "Bonds cut: 3 Si–Si. It had 1 of its 1 ligand already. Its own record lists a doubt.", "r²SCAN+rVV10": 6.31, "RPBE": 4.88, "rev-vdW-DF2": 5.71, "HSE06": 6.09}, {"member": "I", "note": "Bonds cut: 3 Si–Si. It had 1 of its 1 ligand already. Its own record lists a doubt.", "r²SCAN+rVV10": 6.18, "RPBE": 4.57, "rev-vdW-DF2": 5.57, "HSE06": 5.89}], "agreement": {"margin": 0.03, "all methods": {"on_each_member's_sign": {"agree": 4, "disagree": 0}, "on_each_pair's_order": {"agree": 2, "disagree": 2, "too_close_to_tell": 2}}, "RPBE against r²SCAN+rVV10": {"on_each_member's_sign": {"agree": 4, "disagree": 0}, "on_each_pair's_order": {"agree": 2, "disagree": 2, "too_close_to_tell": 2}, "mean_difference": -1.36, "mean_absolute_difference_as_percent_of_the_mean_size": 21.7, "mean_absolute_difference_in_changes_between_members_as_percent_of_their_mean_size": 296.4}, "rev-vdW-DF2 against r²SCAN+rVV10": {"on_each_member's_sign": {"agree": 4, "disagree": 0}, "on_each_pair's_order": {"agree": 4, "disagree": 0, "too_close_to_tell": 2}, "mean_difference": -0.615, "mean_absolute_difference_as_percent_of_the_mean_size": 9.8, "mean_absolute_difference_in_changes_between_members_as_percent_of_their_mean_size": 28.6}, "HSE06 against r²SCAN+rVV10": {"on_each_member's_sign": {"agree": 4, "disagree": 0}, "on_each_pair's_order": {"agree": 2, "disagree": 1, "too_close_to_tell": 3}, "mean_difference": -0.185, "mean_absolute_difference_as_percent_of_the_mean_size": 3.0, "mean_absolute_difference_in_changes_between_members_as_percent_of_their_mean_size": 132.1}}}, {"quantity": "the energy to take off SiX₂(g), in eV", "methods_and_checks": ["r²SCAN+rVV10. Each value is one local removal from the lowest structure that a search found, with ligands from within 5 Å. What stays behind was only relaxed, so a value is an upper bound, and can jump by several eV between members with the atom that was within reach and how well its hole heals. All the methods share those structures, so their agreement doesn't make such a jump a trend in etching. None has been checked against a measurement. RPBE, rev-vdW-DF2 and HSE06 are single points on the r²SCAN+rVV10 structures and lattice, and of those only rev-vdW-DF2 has dispersion. The cell keeps the untreated lattice, so a modified layer can be strained. Energies have no zero-point, thermal or spin–orbit terms, and none is a barrier."], "members": [{"member": "F", "note": "Bonds cut: 3 Si–Si and 1 Si–F. It had 1 of its 2 ligands, and took 1 from other atoms. Its own record lists a doubt.", "r²SCAN+rVV10": 5.35, "RPBE": 4.13, "rev-vdW-DF2": 4.55, "HSE06": 5.27}, {"member": "Cl", "note": "Bonds cut: 3 Si–Si and 1 Si–Cl. It had 1 of its 2 ligands, and took 1 from other atoms. Its own record lists a doubt.", "r²SCAN+rVV10": 6.04, "RPBE": 4.41, "rev-vdW-DF2": 5.27, "HSE06": 5.75}, {"member": "Br", "note": "Bonds cut: 3 Si–Si and 1 Si–Br. It had 1 of its 2 ligands, and took 1 from other atoms. Its own record lists a doubt.", "r²SCAN+rVV10": 6.08, "RPBE": 4.25, "rev-vdW-DF2": 5.3, "HSE06": 5.71}, {"member": "I", "note": "Bonds cut: 3 Si–Si and 1 Si–I. It had 1 of its 2 ligands, and took 1 from other atoms. Its own record lists a doubt.", "r²SCAN+rVV10": 6.06, "RPBE": 3.92, "rev-vdW-DF2": 5.28, "HSE06": 5.57}], "agreement": {"margin": 0.03, "all methods": {"on_each_member's_sign": {"agree": 4, "disagree": 0}, "on_each_pair's_order": {"agree": 2, "disagree": 2, "too_close_to_tell": 2}}, "RPBE against r²SCAN+rVV10": {"on_each_member's_sign": {"agree": 4, "disagree": 0}, "on_each_pair's_order": {"agree": 2, "disagree": 2, "too_close_to_tell": 2}, "mean_difference": -1.7, "mean_absolute_difference_as_percent_of_the_mean_size": 29.0, "mean_absolute_difference_in_changes_between_members_as_percent_of_their_mean_size": 133.9}, "rev-vdW-DF2 against r²SCAN+rVV10": {"on_each_member's_sign": {"agree": 4, "disagree": 0}, "on_each_pair's_order": {"agree": 3, "disagree": 0, "too_close_to_tell": 3}, "mean_difference": -0.782, "mean_absolute_difference_as_percent_of_the_mean_size": 13.3, "mean_absolute_difference_in_changes_between_members_as_percent_of_their_mean_size": 4.1}, "HSE06 against r²SCAN+rVV10": {"on_each_member's_sign": {"agree": 4, "disagree": 0}, "on_each_pair's_order": {"agree": 3, "disagree": 1, "too_close_to_tell": 2}, "mean_difference": -0.307, "mean_absolute_difference_as_percent_of_the_mean_size": 5.2, "mean_absolute_difference_in_changes_between_members_as_percent_of_their_mean_size": 59.3}}}, {"quantity": "the energy to take off SiX₄(g), in eV", "methods_and_checks": ["r²SCAN+rVV10. Each value is one local removal from the lowest structure that a search found, with ligands from within 5 Å. What stays behind was only relaxed, so a value is an upper bound, and can jump by several eV between members with the atom that was within reach and how well its hole heals. All the methods share those structures, so their agreement doesn't make such a jump a trend in etching. None has been checked against a measurement. RPBE, rev-vdW-DF2 and HSE06 are single points on the r²SCAN+rVV10 structures and lattice, and of those only rev-vdW-DF2 has dispersion. The cell keeps the untreated lattice, so a modified layer can be strained. Energies have no zero-point, thermal or spin–orbit terms, and none is a barrier."], "members": [{"member": "F", "note": "Bonds cut: 3 Si–Si and 3 Si–F. It had 1 of its 4 ligands, and took 3 from other atoms. Its own record lists a doubt.", "r²SCAN+rVV10": 4.99, "RPBE": 4.25, "rev-vdW-DF2": 4.83, "HSE06": 5.11}, {"member": "Cl", "note": "Bonds cut: 3 Si–Si and 3 Si–Cl. It had 1 of its 4 ligands, and took 3 from other atoms. Its own record lists a doubt.", "r²SCAN+rVV10": 6.58, "RPBE": 5.1, "rev-vdW-DF2": 6.37, "HSE06": 6.33}, {"member": "Br", "note": "Bonds cut: 3 Si–Si and 3 Si–Br. It had 1 of its 4 ligands, and took 3 from other atoms. Its own record lists a doubt.", "r²SCAN+rVV10": 6.96, "RPBE": 5.11, "rev-vdW-DF2": 6.68, "HSE06": 6.54}, {"member": "I", "note": "Bonds cut: 3 Si–Si and 3 Si–I. It had 1 of its 4 ligands, and took 3 from other atoms. Its own record lists a doubt.", "r²SCAN+rVV10": 6.98, "RPBE": 4.57, "rev-vdW-DF2": 6.64, "HSE06": 6.34}], "agreement": {"margin": 0.03, "all methods": {"on_each_member's_sign": {"agree": 4, "disagree": 0}, "on_each_pair's_order": {"agree": 3, "disagree": 1, "too_close_to_tell": 2}}, "RPBE against r²SCAN+rVV10": {"on_each_member's_sign": {"agree": 4, "disagree": 0}, "on_each_pair's_order": {"agree": 3, "disagree": 1, "too_close_to_tell": 2}, "mean_difference": -1.62, "mean_absolute_difference_as_percent_of_the_mean_size": 25.4, "mean_absolute_difference_in_changes_between_members_as_percent_of_their_mean_size": 84.7}, "rev-vdW-DF2 against r²SCAN+rVV10": {"on_each_member's_sign": {"agree": 4, "disagree": 0}, "on_each_pair's_order": {"agree": 5, "disagree": 0, "too_close_to_tell": 1}, "mean_difference": -0.248, "mean_absolute_difference_as_percent_of_the_mean_size": 3.9, "mean_absolute_difference_in_changes_between_members_as_percent_of_their_mean_size": 9.6}, "HSE06 against r²SCAN+rVV10": {"on_each_member's_sign": {"agree": 4, "disagree": 0}, "on_each_pair's_order": {"agree": 4, "disagree": 0, "too_close_to_tell": 2}, "mean_difference": -0.298, "mean_absolute_difference_as_percent_of_the_mean_size": 5.6, "mean_absolute_difference_in_changes_between_members_as_percent_of_their_mean_size": 38.6}}}]}